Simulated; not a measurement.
{"formula": "SrCa2Cu2", "space_group": "P4/mbm", "property": "orbital make-up of the electronic states", "method": {"name": "r²SCAN, with Löwdin's projections of the states", "program": "our DFT code", "known_error": "In our tests on 61 crystals, our DFT code and VASP agreed within 0.05 eV on a centre and 1 point on a share nine times in ten, but another choice of orbitals often changes a share by 10 to 60% of itself, and typically moves a centre by 0.1 eV, or by 0.3 for an early metal's d and 0.7 for a metal's p."}, "notes": ["Our DFT code projects the states on free atoms' orbitals, made orthogonal by Löwdin's method, and our own script averages over energy, so counts and shares are approximate.", "A shell's centre is the mean energy of the middle 80% of its filled states, over all its element's atoms, and its marks are the means around their 10% and 90% points. Its count includes its share of the bonds, so a formally empty shell has one too.", "Energies are from the Fermi level, and states are counted down to −12 eV. A shell may have gaps between its marks, so its centre is a mean and needn't be a level. Weight in a distant band can pull a mark far out, and the centre too.", "Densities of states are of both spins, and are converged to about 5%, except beside narrow peaks and in dips. Those at the Fermi level are averaged over about 0.1 eV, so beside a steep edge they take in its tail.", "The rest of the states lies in shells that aren't named, such as most elements' outer s, or in no orbital, as between the atoms. Most metals' empty p shells aren't projected on, so their neighbours' counts and shares take in part of that weight.", "The empty d shells of Sr and Ca are projected on for the shares, and not for the counts.", "The d shells of Sr and Ca are wide enough to take in part of the neighbours' states, so their weight at the Fermi level can be too high."], "caution": "The crystal's structure or ground state is in some doubt; see the notes after the results.", "values": {"filled_shells": {"Cu 3d": {"electrons_per_atom": 9.9, "centre_eV": -2.84, "lower_mark_eV": -3.3, "upper_mark_eV": -2.4}}, "states_at_the_fermi_level_per_eV_per_atom": 0.87, "mean_states_per_eV_per_atom_in_ranges_from_the_fermi_level": {"−1.5 to 0 eV": 0.46, "−0.3 to 0 eV": 0.64, "0 to 0.3 eV": 0.76, "0 to 1.5 eV": 0.9}, "shares_at_the_fermi_level_percent": {"Sr 4d": 32, "Ca 3d": 28, "Cu 3d": 4, "the rest": 37}, "states_at_the_fermi_level_per_eV_per_atom_of_its_element": {"Sr 4d": 1.37, "Ca 3d": 0.6, "Cu 3d": 0.082}}, "structure": {"cell": {"a": 7.907, "c": 4.474}, "sites": [["Sr", "2a", 0, 0, 0], ["Ca", "4h", 0.1621, 0.6621, 0.5], ["Cu", "4g", 0.3919, 0.8919, 0]], "relaxed_in": "r²SCAN", "starting_structure": "a calculated one from the Alexandria database"}, "ground_state": {"method": "r²SCAN", "program": "our DFT code", "energy_above_hull_meV_per_atom": 85, "magnetic_order": "none"}, "notes_on_the_results": {"notes": ["Within 1.5 eV of the Fermi level the density of states, per eV and atom and averaged over about 0.1 eV, is highest (1.43) at +1.45 eV. Within 1.5 eV of the Fermi level it is lowest (0.21) at −0.70 eV.", "The remaining notes are on the crystal's structure and ground state.", "Another structure of this formula, one from Alexandria in space group Cmc2_1, lies 65 meV per atom below the crystal."]}, "run_times": {"this_property": ["Our DFT code, r²SCAN single point with density of states, 2 runs (10 atoms, 200 k-points, 1,215-point k-mesh for the density of states): 29 to 46 s each on 16 vCPUs (Intel Xeon).", "Of these, the runs added for the analysis of the shells (methods run: r²SCAN) used 12 vCPU-minutes.", "Of these, the runs added for the analysis of the Fermi level (methods run: r²SCAN) used 7.7 vCPU-minutes.", "A calculation may also rest on runs that weren't added for it."]}}